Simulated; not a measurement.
{"formula": "PtAu14Sn", "space_group": "Amm2", "property": "Bader charges", "method": {"name": "r²SCAN, with Bader's analysis of the density", "program": "our DFT code", "known_error": "In our tests on over 100 crystals, our DFT code's and VASP's mean charges of an element differed by 0.01 e in the median, and by about 0.3 e at most, in perchlorates, where our DFT code's match a calculation with all the electrons."}, "notes": ["Sites are numbered by element in the order of the structure's list, and are given only where an element's atoms differ by 0.05 e or more.", "A Bader charge is not an oxidation state: in a salt it's usually smaller, and in an alloy it also counts how the atoms share the space.", "Our own script averages the atoms' charges, and gives any maximum of the density on a bond between two like atoms of a non-metal or metalloid to those atoms.", "Electrons between the atoms, as in an electride, count as an atom's unless the density has a maximum there.", "The values leave out spin–orbit coupling."], "values": {"mean_charges_e": {"Pt": -0.29, "Au": -0.05, "Sn": 0.96}, "charges_of_unlike_sites_e": {"Au1": -0.02, "Au2": 0.0, "Au3": 0.0, "Au4": -0.06, "Au5": -0.14, "Au6": 0.0, "Au7": -0.06}, "mean_basin_volumes_Å3": {"Pt": 18.4, "Au": 17.7, "Sn": 15.9}}, "structure": {"cell": {"a": 9.726, "b": 5.747, "c": 10.104}, "sites": [["Pt", "2a", 0, 0, 0], ["Au", "2b", 0.5, 0, 0.1641], ["Au", "2b", 0.5, 0, 0.6646], ["Au", "4c", 0.2484, 0, 0.8321], ["Au", "4c", 0.2544, 0, 0.3306], ["Au", "4d", 0, 0.2482, 0.2497], ["Au", "4e", 0.5, 0.2493, 0.9144], ["Au", "8f", 0.2507, 0.249, 0.0813], ["Sn", "2a", 0, 0, 0.4986]], "relaxed_in": "r²SCAN", "starting_structure": "a calculated one from the Alexandria database"}, "ground_state": {"method": "r²SCAN", "program": "our DFT code", "energy_above_hull_meV_per_atom": 68, "magnetic_order": "none"}, "run_times": {"this_property": ["Our DFT code, r²SCAN single point with Bader charges (16 atoms, 768 k-points): 2.0 min on 16 vCPUs (Intel Xeon)."]}}